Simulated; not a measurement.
{"formula": "Na2LiAlH6", "space_group": "Fm-3m", "property": "lattice thermal conductivity", "of": {"temperature_K": 300}, "method": {"name": "harmonic phonons by finite displacements in r²SCAN", "program": "Our DFT code for the forces and phonopy 4.13 for the interpolation, with our own scripts for the force constants and sums", "known_error": "In our tests of r²SCAN, 11 of 136 crystals with a measured structure had an imaginary mode, and in 7 crystals whose lowest mode was at 20i to 73i cm⁻¹, VASP's lay within 9 cm⁻¹ of it."}, "notes": ["The remaining notes are on the crystal's structure and ground state.", "The gap in r²SCAN is typically 20 to 30% too narrow, by our tests."], "caution": "Some of these results are doubtful; see the notes after them.", "values": {"conductivity_W_per_m_K": null}, "structure": {"cell": {"a": 7.29}, "sites": [["Na", "8c", 0.25, 0.25, 0.25], ["Li", "4a", 0, 0, 0], ["Al", "4b", 0.5, 0.5, 0.5], ["H", "24e", 0.2617, 0, 0]], "relaxed_in": "r²SCAN", "starting_structure": "a calculated one from the Materials Project"}, "ground_state": {"method": "r²SCAN", "program": "our DFT code", "energy_above_hull_meV_per_atom": 0, "magnetic_order": "none"}, "notes_on_the_results": {"notes": ["No conductivity was calculated, since the Boltzmann equation needs every phonon to be real.", "There are imaginary modes at 5 of the 8 wavevectors that were calculated. The lowest calculated mode is 291i cm⁻¹ at Γ. It has 100% of its kinetic energy on H. H moves furthest. So the crystal would distort at 0 K, unless zero-point motion prevents it. Heat can make such a structure stable, which harmonic phonons can't show."]}, "run_times": {"this_property": ["Our DFT code, r²SCAN single point, 5 runs (10 atoms, 256 k-points): 5 to 15 s each on 4 vCPUs (AMD EPYC), summing to 55 s.", "Our DFT code, r²SCAN single point, 33 runs: from 7 s (20 atoms, 128 k-points) to 31 s (40 atoms, 64 k-points) on 16 vCPUs, summing to 7.3 min.", "Our DFT code, r²SCAN DFPT permittivity and Born charges with their ground state (10 atoms, 5×5×5 k-mesh, further k-points of its own for the field's response): 8 s on 4 vCPUs (AMD EPYC).", "phonopy, phonon spectrum and thermal properties from given force constants (10 atoms): 3 s on 4 vCPUs (AMD EPYC).", "phonopy, phonon density of states from given force constants (10 atoms): 6 s on 4 vCPUs (AMD EPYC).", "Together these used 2.0 vCPU-hours."]}}